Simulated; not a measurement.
{"formula": "MoMnPt14", "space_group": "P4/mmm", "property": "magnetic ground state among collinear orders", "method": {"name": "r²SCAN", "program": "dft", "known_error": "On metals of V to Ni other than oxides and halides in our tests, it told rightly whether a magnet has a net moment or is an antiferromagnet in 82 of 96, made strong magnets' net moments 14% too large on average, and gave moments to 13 of 22 that have no magnetic order. Its competing phases and elements may have used any of our builds. Put on one zero, their energies agreed within 0.13 meV per atom in nine of ten, but about one magnetic run in fifty ended in another state."}, "notes": ["The moments are spins alone, and a site's is that within a sphere whose radius is about 0.4 of its atom's shortest bond.", "The values with spin–orbit coupling rest on a further run, with no atom moved and the spins started along c. All the others leave it out.", "Plain r²SCAN's moments in the antiferromagnetic metals that we tested were about right where the measured ones are large, but 1 to 2 μB too high where those are about 2 μB or less. Plain r²SCAN also gives moments, small or large, to many metals that have no magnetic order."], "caution": "Some of these results are doubtful; see the notes after them.", "structure": {"cell": {"a": 5.539, "c": 7.916}, "sites": [["Mo", "1a", 0, 0, 0], ["Mn", "1c", 0.5, 0.5, 0], ["Pt", "1b", 0, 0, 0.5], ["Pt", "1d", 0.5, 0.5, 0.5], ["Pt", "2e", 0, 0.5, 0.5], ["Pt", "2f", 0, 0.5, 0], ["Pt", "8r", 0.2486, 0.2486, 0.2429]], "relaxed_in": "r²SCAN", "starting_structure": "a calculated one from the Alexandria database"}, "values": {"magnetic_order": "antiferromagnetic", "kind_of_order_is_decided_in_this_method": true, "net_moment_μB_per_formula_unit": 0.0, "site_moments_μB": {"Mn": [4.08, -4.08]}, "with_spin_orbit": {"sizes_of_spin_moments_μB": {"Mn": 4.07}}, "without_it_on_the_same_k_points": {"sizes_of_spin_moments_μB": {"Mn": 4.09}}, "list_of_orders": [{"order": "the ground state's order (spins opposed in all of the Mn–Mn pairs at 5.55 Å and none at 7.89 Å)", "energy_meV_per_magnetic_atom": -9.9}, {"order": "parallel spins", "energy_meV_per_magnetic_atom": 0}, {"order": "spins opposed in half of the Mn–Mn pairs at 5.55 Å and all at 7.89 Å", "energy_meV_per_magnetic_atom": 7.1}, {"order": "spins opposed in all of the Mn–Mn pairs at 5.55 Å and all at 7.89 Å", "energy_meV_per_magnetic_atom": 23}]}, "ground_state": {"method": "r²SCAN", "program": "dft", "energy_above_hull_meV_per_atom": 18}, "notes_on_the_results": {"notes": ["By their coarse meshes of k-points, the list's energies can be several meV off.", "Spins are opposed in all of the Mn–Mn pairs at 5.54 Å and in none at 7.83 Å. The spins form alternating (110) layers, 3.9 Å apart.", "This is the lowest state found from six collinear starts. The list's distances and energies, per Mn, are from rougher runs with fewer k-points, on the structure relaxed from parallel spins. With the two compared states relaxed and with the full k-points, this state lies 17.0 meV per Mn below parallel spins. The list leaves out further states, from +29 up."]}}